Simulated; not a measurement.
{"material": "amorphous Ni₆₆Si₂₇P₇", "nominal_atomic_percent": {"Ni": 66.0, "P": 7.0, "Si": 27.0}, "how_its_cells_were_made": "The learned potential PET-MAD-S 1.6 cooled 6 melts of about 100 atoms (starting temperature 1400 to 2000 K) at 16 to 22 K/ps, with its pressure corrected to DFT's, to 45% of their starting temperature, and then to 300 K in a few ps. VASP, in r²SCAN at one k-point, without spin, then relaxed each glass's atoms and volume at 0 K. So fast a quench leaves more disorder than a real glass has, and the composition may really crystallise or unmix.", "cell": "Number 2 of 6. One cell's values scatter about the glass's.", "atoms_in_the_cell": {"Ni": 67, "P": 8, "Si": 27}, "structure": {"method": "A learned potential's quench, relaxed in r²SCAN by VASP.", "cubic_cell_side_angstrom": 10.444, "positions_angstrom": {"Ni": [[6.28, 2.12, 1.33], [4.59, 0.75, 2.43], [2.55, 0.72, 4.0], [8.33, 6.55, 0.43], [9.54, 7.71, 2.71], [8.28, 9.16, 1.01], [7.68, 4.77, 8.82], [2.13, 2.04, 9.39], [1.31, 3.77, 0.58], [1.45, 4.2, 4.56], [0.02, 5.67, 1.64], [7.37, 9.69, 7.01], [6.96, 5.49, 6.47], [2.97, 5.42, 7.6], [2.94, 8.05, 7.09], [7.91, 6.81, 4.53], [0.94, 9.1, 3.75], [3.22, 8.67, 4.59], [10.01, 3.12, 5.98], [8.78, 1.3, 1.4], [3.98, 4.54, 3.94], [8.94, 9.23, 4.84], [2.71, 8.1, 9.54], [0.26, 0.4, 5.4], [8.0, 5.35, 2.53], [4.27, 1.18, 5.82], [3.49, 6.71, 3.06], [10.16, 3.29, 2.58], [8.88, 1.5, 7.66], [3.97, 4.73, 1.21], [7.97, 3.76, 0.54], [0.33, 9.78, 1.01], [8.98, 1.61, 4.04], [5.57, 3.49, 5.68], [0.34, 8.69, 8.97], [5.36, 7.37, 4.6], [1.02, 0.35, 7.84], [0.73, 8.55, 6.39], [1.74, 7.78, 1.7], [5.03, 8.74, 2.48], [2.46, 0.76, 1.27], [3.53, 10.34, 8.21], [4.57, 6.11, 9.48], [6.86, 7.11, 8.5], [9.22, 0.11, 9.57], [6.37, 1.89, 3.99], [0.65, 5.93, 6.33], [6.58, 2.68, 7.93], [1.89, 2.07, 6.2], [6.09, 7.76, 0.34], [2.01, 6.0, 10.39], [4.98, 9.23, 6.45], [8.1, 4.13, 4.7], [9.63, 6.36, 8.74], [1.31, 6.6, 3.93], [4.17, 9.58, 0.29], [2.47, 2.84, 2.62], [5.16, 1.2, 9.8], [8.81, 7.52, 6.81], [9.8, 2.62, 9.73], [6.64, 9.7, 9.32], [5.67, 6.26, 2.35], [5.43, 3.64, 9.87], [7.18, 10.13, 3.04], [4.05, 2.72, 7.84], [4.91, 6.73, 7.0], [0.87, 4.46, 8.63]], "P": [[6.7, 7.71, 6.26], [2.84, 9.47, 2.53], [7.46, 0.32, 5.14], [0.46, 2.43, 7.85], [9.75, 4.76, 10.24], [0.79, 2.15, 4.18], [4.24, 2.35, 3.94], [10.06, 7.4, 4.93]], "Si": [[0.5, 1.69, 1.01], [2.06, 5.08, 2.37], [9.54, 10.13, 2.85], [10.33, 7.61, 0.45], [2.45, 10.15, 6.13], [6.17, 5.17, 4.21], [7.7, 2.45, 6.03], [3.13, 4.15, 9.51], [5.62, 0.67, 7.66], [5.22, 9.98, 4.36], [1.35, 6.83, 8.25], [7.82, 3.06, 2.67], [9.07, 4.98, 6.91], [6.24, 10.28, 1.0], [3.93, 2.47, 0.81], [3.27, 3.84, 6.01], [3.15, 6.42, 5.41], [9.56, 9.78, 7.27], [1.93, 10.19, 9.82], [5.37, 4.66, 7.81], [4.82, 8.37, 8.73], [8.49, 8.37, 9.28], [7.25, 7.81, 2.52], [9.88, 5.25, 3.9], [7.55, 1.76, 9.77], [3.9, 7.25, 0.92], [6.33, 5.39, 0.43]]}}, "density": {"method": "The volume that VASP's r²SCAN gave after the learned potential's quench.", "known_error": "Against 31 measured amorphous metals it was 3% high on average, and its root-mean-square error in a change was 9%.", "g_per_cm3": 7.2}, "resistivity": {"method": "Calculated by the Kubo–Greenwood formula, in r²SCAN without spin, by our plane-wave PAW DFT code, at 500 eV on a shifted 3×3×3 mesh. The formula's delta function is broadened to a half-width of 0.1 eV at 1/e of its height. The conductivity is averaged over the axes. The structure is VASP's relaxed one, with no thermal motion, so the temperature enters only by the Fermi function. Spin–orbit coupling, localisation beyond the cell, and a real sample's impurities, voids and surfaces are left out.", "known_error": "It narrowly missed our bar on 93 measured amorphous metals with under 40% of Mn, Fe and Co. It was about 10% low on average, and the root-mean-square error of the logarithm was 26% (32% among films), against 53% for one constant. By a split made afterwards, the 71 that are based on transition metals give 21% against 28%, with 83% of clearly different pairs in the right order, where our bar is 85%. All ten that measure over 300 µΩ cm came out at 0.4 to 0.7 of that. Only one of the 93 held nitrogen, and none was a boride or phosphide of an early transition metal.", "cautions": ["Some of these results are doubtful; see the notes after them."], "at_300_k_microohm_cm": 162.0, "at_other_broadenings_microohm_cm": {"0.05 eV": 186.0, "0.2 eV": 156.0, "0.4 eV": 164.0}, "notes_on_the_results": {"cautions": ["In this cell, the program found no broadening at which the conductivity is level at 300 K.", "Among the checked alloys that were calculated at 100 to 200 µΩ cm, one constant did as well as this method (22%), so a small difference from another such alloy may not be real."]}}, "density_of_states": {"method": "Our sums over the same levels, in r²SCAN without spin, by our plane-wave PAW DFT code, each broadened by exp(−x²/s²) with s = 0.15 eV, and counting both spins.", "known_error": "It wasn't checked against measurements. A measured Sommerfeld coefficient is larger than the bare one, by the electrons' coupling to vibrations and spins.", "at_the_fermi_level_per_ev_and_atom": 0.41}, "run_times": ["r²SCAN ground state and Kubo–Greenwood sums in our DFT code (102 atoms): 188 s on 16 vCPUs (AMD EPYC)."]}